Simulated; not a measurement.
{"formula": "Th3Bi2N2", "space_group": "C2/m", "property": "Bader charges", "method": {"name": "r²SCAN+rVV10, with Bader's analysis of the density", "program": "our DFT code", "known_error": "In our tests on over 100 crystals, our DFT code's and VASP's mean charges of an element differed by 0.01 e in the median, and by about 0.3 e at most, in perchlorates, where our DFT code's match a calculation with all the electrons."}, "notes": ["Sites are numbered by element in the order of the structure's list, and are given only where an element's atoms differ by 0.05 e or more.", "A Bader charge is not an oxidation state: in a salt it's usually smaller, and in an alloy it also counts how the atoms share the space.", "Our own script averages the atoms' charges, and gives any maximum of the density on a bond between two like atoms of a non-metal or metalloid to those atoms.", "Electrons between the atoms, as in an electride, count as an atom's unless the density has a maximum there.", "The values leave out spin–orbit coupling."], "caution": "The crystal's structure or ground state is in some doubt; see the notes after the results.", "values": {"mean_charges_e": {"Th": 2.1, "Bi": -1.38, "N": -1.77}, "charges_of_unlike_sites_e": {"Th1": 1.95, "Th2": 2.17}, "mean_basin_volumes_Å3": {"Th": 22.4, "Bi": 40.2, "N": 14.8}}, "structure": {"cell": {"a": 12.863, "b": 4.19, "c": 7.858, "beta": 123.09}, "sites": [["Th", "2a", 0, 0, 0], ["Th", "4i", 0.1951, 0, 0.7717], ["Bi", "4i", 0.4274, 0, 0.6432], ["N", "4i", 0.2041, 0, 0.076]], "relaxed_in": "r²SCAN+rVV10", "starting_structure": "a calculated one from the Alexandria database"}, "ground_state": {"method": "r²SCAN+rVV10", "program": "our DFT code", "energy_above_hull_meV_per_atom": 0, "magnetic_order": "none"}, "notes_on_the_results": {"notes": ["The remaining notes are on the crystal's structure and ground state.", "The ground state's bands, in r²SCAN+rVV10, touch or overlap only slightly, and that functional can close a real gap.", "Spin–orbit coupling takes the ground state's density of states at the Fermi level from 0.03 to 0.06 per eV per atom."]}, "run_times": {"this_property": ["Our DFT code, r²SCAN+rVV10 single point with Bader charges (7 atoms, 540 k-points): 17 s on 16 vCPUs (Intel Xeon)."]}}